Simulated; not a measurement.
{"formula": "Ca2YOsO6", "space_group": "P2_1/c", "property": "Mössbauer parameters", "of": {"nucleus": "189Os"}, "method": {"name": "r²SCAN", "program": "dft", "known_error": "These runs use the DFT code's usual PAW data, as the ground state did."}, "notes": ["The parameters are for atoms at rest. Velocities are for the γ ray of 36.2 keV. The coupling is eQVzz, for the ground level's tabulated quadrupole moment Q of +860 mb (Stone, IAEA, INDC(NDS)-0833, 2021).", "The hyperfine field rests on the calculated magnetic order, leaves out its orbital and dipolar parts, which can be as large, and isn't given as a value. It has hardly been tested at this nucleus, and may be several times off.", "The isomer shift is against a source of ¹⁸⁹Ir, from the density at the nucleus by a straight line that is fitted to the measured shifts of 5 sites. So few sites, none of them in an alloy, make the known error itself unsure, and three of them are complex ions, which we calculated in salts of our own choice. We haven't compared this nucleus's calculated couplings with measured ones.", "Spin–orbit coupling is left out, which can move the gradients at and beside Os. In our tests it moved some heavy elements' by next to nothing, and Bi's in Bi₂Se₃ by over half.", "The gradients are those of the magnetic state, whose order, uneven filling of the orbitals or slight distortion can give a site a gradient or an asymmetry that the structure's symmetry forbids.", "The gradient at Os depends on how its open d shell is filled, which spin–orbit coupling, left out here, can change. In our tests on four salts of Fe with nearly degenerate d orbitals, the splittings were mostly 1.6 to 3 times too large.", "Where the asymmetry is near 1, the signs and Vzz's axis say little.", "The remaining notes are on the crystal's structure and ground state.", "A non-collinear magnetic order, of which none was calculated, may be lower.", "With spin–orbit coupling a gap in r²SCAN is usually too narrow, so it needn't be nearer the real one than the gap without.", "The magnetic orders were compared without spin–orbit coupling, which is strong on Os, and can change which is lowest.", "r²SCAN can choose the wrong magnetic order, or give one to a crystal that really has none."], "caution": "The crystal's structure or ground state is in some doubt; see the notes after the results.", "values": {"sites": {"Os": {"isomer_shift_mm_per_s": -0.09, "quadrupole_coupling_mm_per_s": -2.18, "Vzz_1e21_V_per_m2": -3.06, "asymmetry": 0.94, "Vzz_axis": "at 19° to its shortest bond (to O)", "contact_hyperfine_field_T": null}}}, "structure": {"cell": {"a": 5.556, "b": 5.78, "c": 9.696, "beta": 124.5}, "sites": [["Ca", "4e", 0.2653, 0.0562, 0.7488], ["Y", "2a", 0, 0, 0], ["Os", "2d", 0.5, 0, 0.5], ["O", "4e", 0.1576, 0.0452, 0.2681], ["O", "4e", 0.2683, 0.6856, 0.0544], ["O", "4e", 0.3836, 0.2169, 0.0623]], "relaxed_in": "r²SCAN", "starting_structure": "a calculated one from the Alexandria database"}, "ground_state": {"method": "r²SCAN", "program": "dft", "energy_above_hull_meV_per_atom": 4, "magnetic_order": "antiferromagnetic"}, "notes_on_the_results": {"notes": ["At Os the calculation gives a contact hyperfine field of size 105.9 T.", "By Löwdin's projections in the DFT code, Os's d orbitals hold 5.68 electrons, and dxy + dx²−y² − (dxz + dyz)/2 − dz² is 0.00, with z along the axis of Vzz. These counts move charge from anions to cations, so they compare only between sites with like neighbours, and to about 0.03 electron. A positive imbalance makes Vzz more positive, but uneven p orbitals, which aren't counted, often outweigh it.", "The remaining notes are on the crystal's structure and ground state.", "Without a U, the gap in r²SCAN of a compound with moments on an open d shell can be several times too narrow."]}, "run_times": {"this_property": ["r²SCAN single point with electric field gradients (20 atoms, 150 k-points, spin-polarised): 1.9 min on 4 vCPUs (Intel Xeon).", "r²SCAN single point (20 atoms, 150 k-points, spin-polarised): 63 s on 16 vCPUs (Intel Xeon).", "Together these used 25 vCPU-minutes."]}}